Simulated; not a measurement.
{"formula": "Li2ScInS4", "space_group": "P2/m", "property": "relaxed structure and formation energy", "method": {"name": "r²SCAN", "program": "dft", "known_error": "On compounds other than oxides and halides in our tests, it missed measured formation enthalpies by 0.06 eV per atom and volumes by 1.6% on average. Its competing phases and elements may have used any of our builds. Put on one zero, their energies agreed within 0.13 meV per atom in nine of ten, but about one magnetic run in fifty ended in another state."}, "notes": ["A learned potential took the relaxation's first steps, and DFT finished it. No distortion of lower symmetry was looked for, except any that an order of spins or orbitals brings, so the crystal may be unstable against one.", "The hull is built from a list of measured and predicted phases of these elements, in the same method. Most of those were relaxed by a learned potential and then loosely by DFT, which in a few left the potential's cell as it was.", "In our tests the cohesive energies of 22 transition metals missed by 0.4 eV per atom on average, and a compound carries its elements' errors in proportion.", "A label such as Li1 counts that element's sites, in the structure's order.", "The formation energy is relative to bcc Li, hcp Sc (ferromagnetic in r²SCAN, unlike the real metal; the moments lower that metal by about 40 meV per Sc atom), tetragonal In and orthorhombic S₈.", "Our list of phases has no other structure of this formula, so none was compared.", "The gap in r²SCAN is typically 20 to 30% too narrow, by our tests."], "structure": {"cell": {"a": 6.454, "b": 3.719, "c": 6.512, "beta": 109.51}, "sites": [["Li", "1a", 0, 0, 0], ["Li", "1e", 0.5, 0.5, 0], ["Sc", "1f", 0, 0.5, 0.5], ["In", "1g", 0.5, 0, 0.5], ["S", "2m", 0.2409, 0, 0.7419], ["S", "2n", 0.2515, 0.5, 0.2583]], "relaxed_in": "r²SCAN", "before_relaxation": {"source": "a calculated one from the Alexandria database", "space_group": "P2/m", "cell": {"a": 6.48, "b": 3.73, "c": 6.53, "beta": 109.54}, "sites": [["Li", "1a", 0, 0, 0], ["Li", "1e", 0.5, 0.5, 0], ["Sc", "1f", 0, 0.5, 0.5], ["In", "1g", 0.5, 0, 0.5], ["S", "2m", 0.2399, 0, 0.7434], ["S", "2n", 0.2503, 0.5, 0.2568]]}}, "values": {"formation_energy_eV_per_atom": -1.54, "energy_above_hull_meV_per_atom": 38, "cohesive_energy_eV_per_atom": 4.22, "band_gap_eV": 1.74, "gap_is_direct": false, "least_direct_gap_eV": 2.0, "density_g_per_cm3": 3.4, "volume_Å3_per_atom": 18.41, "magnetic_order": "none", "dimensions_of_bonding": 3, "is_polar": false, "nearest_neighbours_Å": {"Sc–S": 2.59, "In–S": 2.61, "Li–S": 2.64}, "neighbours": {"Li1": "6 S (2 at 2.64 and 4 at 2.66 Å) [LiS₆ octahedron]", "Li2": "6 S at 2.68 Å [LiS₆ octahedron]", "Sc": "6 S (4 at 2.59 and 2 at 2.61 Å) [ScS₆ octahedron]", "In": "6 S (4 at 2.61 and 2 at 2.65 Å) [InS₆ octahedron]", "S1": "2 Sc at 2.59 Å, 3 Li (1 at 2.64 and 2 at 2.68 Å) and 1 In at 2.65 Å", "S2": "1 Sc at 2.61 Å, 2 In at 2.61 Å and 3 Li (2 at 2.66 and 1 at 2.68 Å)"}, "shortest_distances_of_other_pairs_Å": {"Li–Li": 3.72, "Sc–Sc": 3.72, "In–In": 3.72, "Sc–In": 3.72, "Li–Sc": 3.74, "Li–In": 3.74}, "lowest_mixture_of_other_formulas": [{"formula": "LiInS2", "space_group": "Pna2_1", "share_of_atoms": 0.5, "formation_energy_eV_per_atom": -1.134, "structure_is_from": "the Materials Project"}, {"formula": "LiScS2", "space_group": "R-3m", "share_of_atoms": 0.5, "formation_energy_eV_per_atom": -2.023, "structure_is_from": "the Materials Project"}], "energy_above_that_mixture_meV_per_atom": 38}, "notes_on_the_results": {"notes": ["Through its 6 S, Li1 shares edges with 6 Li, 4 Sc and 2 In, and corners with 6 In. Through its 6 S, Li2 shares edges with 6 Li, 2 Sc and 4 In, and corners with 6 Sc. Through its 6 S, Sc shares edges with 6 Li, 2 Sc and 4 In, and corners with 6 Li. Through its 6 S, In shares edges with 6 Li, 4 Sc and 2 In, and corners with 6 Li.", "No moments survive from a start with parallel spins.", "The band gap is indirect, from a point near k = (0.2, 0, 0.12) to the zone-boundary point k = (0.5, 0.5, −0.5). The least direct gap lies at the zone-boundary point k = (0.5, 0.5, −0.5). Here k is in the reciprocal axes of the conventional cell."]}, "run_times": {"relaxation_and_ground_state": ["The learned potential PET-MAD, first guess at the structure, which DFT may not use (8 atoms): 20 s on 4 vCPUs (Intel Xeon).", "r²SCAN single point, 2 runs (8 atoms): 6 s (250 k-points) and 8 s (54 k-points, spin-polarised) on 4 vCPUs.", "r²SCAN relaxation (8 atoms, 54 k-points, 5 steps): 6 s on 4 vCPUs (Intel Xeon).", "r²SCAN single point with band energies, 2 runs (8 atoms, 54 k-points): 5 s (bands at 54 k-points) and 6 s (bands at 129 k-points) on 4 vCPUs (AMD EPYC).", "Together these used 3.4 vCPU-minutes."]}}